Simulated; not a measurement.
{"formula": "Cs2GeOS2", "space_group": "C2/m", "property": "Bader charges", "method": {"name": "r²SCAN+rVV10, with Bader's analysis of the density", "program": "our DFT code", "known_error": "In our tests on over 100 crystals, our DFT code's and VASP's mean charges of an element differed by 0.01 e in the median, and by about 0.3 e at most, in perchlorates, where our DFT code's match a calculation with all the electrons."}, "notes": ["A Bader charge is not an oxidation state: in a salt it's usually smaller, and in an alloy it also counts how the atoms share the space.", "Our own script averages the atoms' charges, and gives any maximum of the density on a bond between two like atoms of a non-metal or metalloid to those atoms.", "The remaining notes are on the crystal's structure and ground state.", "The gap in r²SCAN+rVV10 is typically 20 to 30% too narrow, by our tests."], "values": {"mean_charges_e": {"Cs": 0.82, "Ge": 1.82, "O": -1.3, "S": -1.08}, "mean_basin_volumes_Å3": {"Cs": 38.7, "Ge": 11.4, "O": 19.1, "S": 37.1}}, "structure": {"cell": {"a": 14.008, "b": 6.959, "c": 9.837, "beta": 130.29}, "sites": [["Cs", "4i", 0.0636, 0, 0.31], ["Cs", "4i", 0.2911, 0, 0.1883], ["Ge", "4i", 0.3934, 0, 0.832], ["O", "4g", 0, 0.3162, 0], ["S", "4i", 0.2141, 0, 0.7675], ["S", "4i", 0.3936, 0, 0.6135]], "relaxed_in": "r²SCAN+rVV10", "starting_structure": "a calculated one, made by putting other elements into a structure from the Materials Project or the Crystallography Open Database and relaxing it with the learned potential PET-OMat"}, "ground_state": {"method": "r²SCAN+rVV10", "program": "our DFT code", "energy_above_hull_meV_per_atom": 2, "magnetic_order": "none"}, "run_times": {"this_property": ["Our DFT code, r²SCAN+rVV10 single point with Bader charges (12 atoms, 108 k-points): 9 s on 16 vCPUs (AMD EPYC)."]}}